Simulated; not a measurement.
{"formula": "Rb3CmF8", "space_group": "I4/mmm", "property": "magnetic ground state among collinear orders", "method": {"name": "r²SCAN", "program": "dft", "known_error": "On compounds of Ce, Yb and the actinides in our tests, it told rightly whether a magnet has a net moment or is an antiferromagnet in 29 of 41, and gave moments to 30 of 43 that have no magnetic order."}, "notes": ["The moments are spins alone, and a site's is that within a sphere whose radius is about 0.4 of its atom's shortest bond.", "The values with spin–orbit coupling rest on a further run, with no atom moved and the spins started along c. All the others leave it out.", "Nearly all the compounds of Cm from which the hull is built are copies of like elements' compounds, so a missing competing phase is likelier than usual.", "A partly filled 5f shell has several states in r²SCAN, and a calculation can end in one that is up to 0.1 eV per atom above the lowest, with another gap and another ranking of the magnetic orders.", "The moments on curium are the spins alone, without the orbital moment, which opposes the spin and is usually as large or larger. The real moments on curium, and their order, may be quite different, or they may vanish.", "r²SCAN puts the filled 5f levels of curium too high and the empty ones too low, so the real gap may be much wider than r²SCAN's, as it was by 1.5 to 2 eV in our tests of three dioxides."], "caution": "Some of these results are doubtful; see the notes after them.", "values": {"magnetic_order": "ferromagnetic", "kind_of_order_is_decided_in_this_method": false, "net_moment_μB_per_formula_unit": 5.0, "magnetisation_T": 0.25, "site_moments_μB": {"Cm": 5.06, "F": [-0.03, -0.09]}, "with_spin_orbit": {"sizes_of_spin_moments_μB": {"Cm": 4.75}, "net_spin_moment_μB_per_formula_unit": 4.82}, "without_it_on_the_same_k_points": {"sizes_of_spin_moments_μB": {"Cm": 5.06}, "net_spin_moment_μB_per_formula_unit": 5.0}, "list_of_orders_from_another_structure_or_filling": [{"order": "parallel spins", "energy_meV_per_magnetic_atom": 0}, {"order": "spins opposed in none of the Cm–Cm pairs at 6.14 Å and all at 7.47 Å", "energy_meV_per_magnetic_atom": 0.7}, {"order": "spins opposed in all of the Cm–Cm pairs at 6.14 Å and none at 7.47 Å", "energy_meV_per_magnetic_atom": 1.8}, {"order": "spins opposed in all of the Cm–Cm pairs at 6.14 Å and all at 7.47 Å", "energy_meV_per_magnetic_atom": 2.3}]}, "structure": {"cell": {"a": 6.138, "c": 12.188}, "sites": [["Rb", "2a", 0, 0, 0], ["Rb", "4d", 0, 0.5, 0.25], ["Cm", "2b", 0, 0, 0.5], ["F", "16m", 0.206, 0.206, 0.3948]], "relaxed_in": "r²SCAN", "starting_structure": "a guess, made by putting other elements into another crystal's structure, with its cell estimated from like compounds, by learned potentials and a fit to DFT's volumes"}, "ground_state": {"method": "r²SCAN", "program": "dft", "energy_above_hull_meV_per_atom": 2}, "notes_on_the_results": {"notes": ["By their coarse meshes of k-points, the list's energies can be several meV off.", "The runs in the list of orders had another structure, spin state or filling of the orbitals than the ground state, so their energies don't measure the coupling of its spins.", "The magnetic order is undecided, since the lowest states are too close to rank with confidence. One of them has opposed spins and no net moment, and the values are for another.", "This is the lowest state found from ten collinear starts. The list's distances and energies, per Cm, are from rougher runs with fewer k-points, on one structure close to the final one. With the two compared states relaxed and with the full k-points, the best other state lies 0.7 meV per Cm higher.", "Parallel spins gain 48 meV per Cm on leaving the crystal's symmetry, under which the electrons share a degenerate level's orbitals equally. That comes from filling some of those orbitals rather than others, together with the distortion, and mostly from the filling if the atoms hardly move.", "Spin–orbit coupling, which the search of orders leaves out, splits an f shell's levels by itself, so the real crystal may gain nothing by distorting.", "A distortion to a lower symmetry strains the crystal by up to 0.5% and shifts atoms by up to 0.03 Å, which is averaged out in the structure that is given. Before that averaging, Cm has 8 F (4 at 2.18 and 4 at 2.22 Å)."]}}